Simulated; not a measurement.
{"subject": "a clean grain boundary", "material": "Au (fcc)", "boundary": "Σ5 (001) twist boundary", "method": "Plane-wave PAW DFT in our DFT code, at 0 K, without vibrations or spin–orbit coupling. The cell is a periodic bicrystal of 75 atoms, with two equivalent boundaries about 16 Å apart. r²SCAN relaxed its atoms (to 0.01 eV/Å, from a shaken start in place of the program's test for saddles) and its third vector, with the other two held at r²SCAN's bulk lattice. The boundary's energy is the bicrystal's excess over the perfect crystal, on the same k-points in the plane. The work of separation is the energy to part one boundary into two faces in the same repeat, so it has no plastic work and no larger reconstruction. The faces are as the cut leaves them, and may keep part of the boundary. r²SCAN relaxed the faces on a coarser mesh, and their energy is on the bicrystal's. The values in PBEsol and RPBE are single points on r²SCAN's structures, scaled evenly to each method's own bulk volume. The bicrystal's mesh has 98 k-points, a Gaussian smearing of 0.15 eV is extrapolated to none, and the smooth cutoff's middle is 450 eV in r²SCAN, 450 eV in PBEsol and 450 eV in RPBE. The search for lower electronic states was on for these energies.", "search": "Potentials only proposed the structures. 17,059 trials, many with annealing, varied the grains' slide and the boundary's number of atoms, in repeats of up to 2 coincidence cells. Most ran on the learned potential NEP89, and the learned potential PET-MAD ranked the best. The first two searches, which were independent, ended on the same energy. r²SCAN relaxed 6 candidates, and this is the lowest that ended soundly, or the simplest within 0.003 J/m² plus 0.7% of it. The cut is the weakest that the potential found among 49 flat and wavy ones.", "lab_check": "This sort missed its lab check, of clean boundaries in metals. The median of three of our higher-energy boundaries stood for a polycrystal. The energies were measured hot, and ours are at 0 K. Works of separation are unchecked.", "our_tests": "These are of samples from all our crystals. Of 62 boundaries searched again, about three times as long and from other seeds, 4 fell by 3 to 5% in energy and no other by over 1%. In 30, grains 1.7 times as thick changed the energy by 1.3% on average (at most 6.5%), and the excess volume by 0.03 Å (10% of its mean). Relaxing 13 again, with no symmetry and the program's own tolerances and test for saddles, left 12 within 0.5%, while one grain of the other transformed. On six, VASP's r²SCAN was within 3% of our DFT code's in the work of separation, and in the energy within 4%, or 0.003 J/m² for a twin of 0.02.", "geometry": {"disorientation_deg": 36.9, "lower_grain's_directions": {"x": "[310]", "y": "[-130]"}, "r²SCAN_lattice_constants_A": [4.124, 4.124, 4.124], "in_series": ["twist on (001), at 36.9° (the twist angle)"]}, "boundary_energy_J_m2": {"r²SCAN": 0.309, "PBEsol": 0.422, "RPBE": 0.258}, "work_of_separation_J_m2": {"r²SCAN": 1.8, "PBEsol": 1.96, "RPBE": 1.07}, "agreement": "The methods agree on the sign of the boundary's energy, and span 53% of r²SCAN's value. The methods agree on the sign of the work of separation, and span 49% of r²SCAN's value.", "r²SCAN_plain_faces": {"about": "r²SCAN relaxed the perfect crystal's slab, 14 Å thick or more and in its smallest repeat, at the flat cut on this plane that the potential found weakest. Where the grains' planes differ, it's the mean of their two slabs. The work to those faces is the work of that cleaving less the boundary's energy.", "work_of_cleaving_the_perfect_crystal_J_m2": 2.1, "work_of_separation_to_those_faces_J_m2": 1.79}, "r²SCAN_form": {"about": "A bond joins atoms within 3.52 Å. An atom is disturbed if its nearest shells, of twelve or more atoms, lie, as a root mean square, over a tenth of the shortest bond from their places in either grain. A hole's radius is the distance from its middle to the nearest nucleus. Counts are for one boundary.", "excess_volume_A3_per_A2": 0.32, "repeat_in_coincidence_cells": 1, "repeat's_area_A2": 42.5, "the_boundary's_plane_is": "no mirror or glide plane", "disturbed_atoms_per_nm2": 23.5, "net_bonds_missing_per_nm2": 18.8, "bonds_cut_in_separation_per_nm2": 28.2, "shortest_distances_A": {"bicrystal": {"Au–Au": 2.69}, "bulk": {"Au–Au": 2.92}}, "roomiest_hole's_radius_A": {"bicrystal": 2.16, "bulk": 2.06}}, "r²SCAN_sites": {"about": "The 3 most disturbed of the boundary's unlike sites, and then the bulk's.", "columns": ["element", "height_over_the_boundary_A", "in_each_repeat", "bonds", "shortest_bond_A", "mean_bond_A", "voronoi_volume_A3", "bader_charge_e"], "rows": [["Au", 0.88, 2, 12, 2.93, 3.01, 19.7, 0.01], ["Au", 1.25, 8, 10, 2.69, 2.88, 18.5, -0.01], ["Au", 3.23, 8, 12, 2.85, 2.92, 17.6, 0.01], ["Au", "bulk", null, 12, 2.92, 2.92, 17.5, 0.0]]}, "r²SCAN_other_forms": [{"repeat_in_coincidence_cells": 2, "boundary_energy_J_m2": 0.307, "excess_volume_A3_per_A2": 0.31}], "r²SCAN_structure": {"about": "The relaxed bicrystal, in Cartesian Å. One boundary lies at z = 15.78, and the other at about 1.", "cell": [[6.521, 0.0, 0.0], [0.0, 6.521, 0.0], [1.834, -0.612, 31.569]], "atoms": ["Au 3.94 1.95 0.14", "Au 0.67 5.21 1.91", "Au 4.51 3.89 2.27", "Au 5.86 1.35 2.27", "Au 1.98 2.54 2.28", "Au 3.33 0.02 2.28", "Au 6.56 3.29 4.25", "Au 2.58 4.59 4.25", "Au 5.26 5.83 4.26", "Au 1.28 0.61 4.26", "Au 3.92 1.95 4.35", "Au 5.88 1.30 6.34", "Au 3.26 -0.01 6.34", "Au 1.95 2.61 6.34", "Au 4.57 3.92 6.34", "Au 0.66 5.21 6.35", "Au 3.91 1.96 8.40", "Au 5.22 5.87 8.41", "Au 1.31 0.65 8.41", "Au 6.52 3.26 8.41", "Au 2.61 4.57 8.42", "Au 5.87 1.31 10.46", "Au 3.26 0.01 10.47", "Au 4.57 3.91 10.47", "Au 1.95 2.60 10.47", "Au 0.64 5.22 10.48", "Au 2.60 4.57 12.46", "Au 5.24 5.91 12.56", "Au 1.26 0.69 12.56", "Au 6.49 3.23 12.56", "Au 3.95 1.93 12.56", "Au 3.19 -0.02 14.54", "Au 4.54 3.98 14.54", "Au 7.19 5.17 14.54", "Au 2.01 2.63 14.54", "Au 5.85 1.31 14.90", "Au 2.59 4.57 16.67", "Au 6.43 5.90 17.03", "Au 1.25 1.91 17.03", "Au 3.90 0.72 17.03", "Au 5.24 3.25 17.03", "Au 1.95 -0.03 19.01", "Au 4.49 5.20 19.01", "Au 3.19 2.66 19.01", "Au 7.17 3.96 19.01", "Au 5.83 1.31 19.11", "Au 3.86 0.67 21.09", "Au 5.17 3.28 21.09", "Au 1.27 1.97 21.10", "Au 6.47 5.87 21.10", "Au 2.56 4.58 21.10", "Au 5.81 1.32 23.15", "Au 7.12 3.93 23.16", "Au 1.90 0.02 23.16", "Au 4.51 5.23 23.16", "Au 3.20 2.63 23.16", "Au 5.15 3.28 25.22", "Au 6.45 5.89 25.22", "Au 7.76 1.98 25.22", "Au 3.85 0.68 25.22", "Au 2.54 4.59 25.24", "Au 5.79 1.33 27.28", "Au 1.88 0.04 27.29", "Au 7.09 3.94 27.29", "Au 4.50 5.24 27.29", "Au 3.19 2.63 27.29", "Au 2.53 4.60 29.27", "Au 7.71 1.95 29.37", "Au 5.17 3.25 29.37", "Au 6.41 5.94 29.37", "Au 3.87 0.71 29.37", "Au 3.11 2.66 31.35", "Au 4.46 5.19 31.35", "Au 7.10 4.00 31.35", "Au 1.93 0.01 31.36"]}, "run_times": ["search for the boundary's low forms, on the learned potential NEP89 (in LAMMPS) and the learned potential PET-MAD, 5 runs: 460 to 1,485 s each on 16 vCPUs (AMD EPYC, Intel Xeon).", "r²SCAN relaxation of the bulk, in our DFT code (1 atoms): 11 s on 16 vCPUs (AMD EPYC).", "r²SCAN relaxation of one form of the boundary, with single points of it and of the perfect crystal, in our DFT code (130 atoms): 337 s on 32 vCPUs (AMD EPYC).", "r²SCAN relaxation of one form of the boundary, with single points of it and of the perfect crystal, in our DFT code, 5 runs (70 to 75 atoms): 276 to 332 s each on 16 vCPUs (AMD EPYC).", "search for the boundary's lowest vacancy and self-interstitial, on the search's potentials (150 atoms): 139 s on 16 vCPUs (AMD EPYC).", "r²SCAN relaxation of the boundary's supercell, in our DFT code, 4 runs (148 to 152 atoms): 54 to 87 s each on 16 vCPUs (AMD EPYC).", "search for the weakest cut, on the learned potential PET-MAD (75 atoms): 64 s on 16 vCPUs (AMD EPYC).", "r²SCAN relaxation and single point of the cleaved cell, in our DFT code (75 atoms): 1,051 s on 16 vCPUs (AMD EPYC).", "r²SCAN single points of the bicrystal and the perfect crystal, in our DFT code, in which at least one calculation stopped for want of memory: 703 s on 16 vCPUs (AMD EPYC).", "r²SCAN single points of the bicrystal and the perfect crystal, in our DFT code, 2 runs (75 to 130 atoms): 732 to 874 s each on 32 vCPUs (AMD EPYC).", "PBEsol relaxation of the bulk, in our DFT code (1 atoms): 11 s on 16 vCPUs (AMD EPYC).", "PBEsol single points of the bicrystal and the perfect crystal, in our DFT code, in which at least one calculation stopped for want of memory: 617 s on 16 vCPUs (AMD EPYC).", "PBEsol single points of the bicrystal and the perfect crystal, in our DFT code (75 atoms): 1,141 s on 32 vCPUs (Intel Xeon).", "PBEsol single point of the cleaved cell, in our DFT code (75 atoms): 431 s on 16 vCPUs (AMD EPYC).", "RPBE relaxation of the bulk, in our DFT code (1 atoms): 11 s on 16 vCPUs (AMD EPYC).", "RPBE single points of the bicrystal and the perfect crystal, in our DFT code, in which at least one calculation stopped for want of memory: 500 s on 16 vCPUs (AMD EPYC).", "RPBE single points of the bicrystal and the perfect crystal, in our DFT code (75 atoms): 548 s on 32 vCPUs (AMD EPYC).", "RPBE single point of the cleaved cell, in our DFT code (75 atoms): 2,226 s on 16 vCPUs (Intel Xeon).", "search for the perfect crystal's weakest flat cut, on the learned potential PET-MAD (7 atoms): 13 s on 8 vCPUs (AMD EPYC).", "r²SCAN relaxation and single point of the cleaved cell, in our DFT code (7 atoms): 51 s on 8 vCPUs (AMD EPYC)."]}